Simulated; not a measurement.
{"formula": "Ac2PH2Br", "space_group": "P-3m1", "property": "orbital make-up of the electronic states", "method": {"name": "r²SCAN, with Löwdin's projections of the states", "program": "our DFT code", "known_error": "In our tests on 61 crystals, our DFT code and VASP agreed within 0.05 eV on a centre and 1 point on a share nine times in ten, but another choice of orbitals often changes a share by 10 to 60% of itself, and typically moves a centre by 0.1 eV, or by 0.3 for an early metal's d and 0.7 for a metal's p."}, "notes": ["Our DFT code projects the states on free atoms' orbitals, made orthogonal by Löwdin's method, and our own script averages over energy, so counts and shares are approximate.", "A shell's centre is the mean energy of the middle 80% of its filled states, over all its element's atoms, and its marks are the means around their 10% and 90% points. Its count includes its share of the bonds, so a formally empty shell has one too.", "Energies are from the valence-band top, and states are counted down to −12 eV, or −17 for Ac 6d, P 3p and Br 4p. A shell may have gaps between its marks, so its centre is a mean and needn't be a level. Weight in a distant band can pull a mark far out, and the centre too.", "The shares of the highest filled and the lowest empty state are means over any states that are degenerate with them. Those within 0.3 eV can differ, since a flatter band nearby can outweigh that state.", "The rest of the states lies in shells that aren't named, such as most elements' outer s, or in no orbital, as between the atoms. Most metals' empty p shells aren't projected on, so their neighbours' counts and shares take in part of that weight.", "The d shell of Ac is wide enough to take in part of the neighbours' states, so its weight in the filled states can be too high.", "The f shell of Ac is empty in the free atom, so its count is mixed in from other states, and its weight in the filled states depends much on the projection.", "r²SCAN puts the empty f levels of Ac too low, so their share of the lowest empty states can be too high.", "These states are calculated without spin–orbit coupling, which would split Br 4p.", "The remaining notes are on the crystal's structure and ground state.", "The gap in r²SCAN is typically 20 to 30% too narrow, by our tests."], "values": {"filled_shells": {"Ac 6d": {"electrons_per_atom": 1.9, "centre_eV": null, "lower_mark_eV": null, "upper_mark_eV": -0.5}, "Ac 5f": {"electrons_per_atom": 0.4, "centre_eV": -1.83, "lower_mark_eV": -6.2, "upper_mark_eV": -0.4}, "P 3p": {"electrons_per_atom": 3.8, "centre_eV": -0.75, "lower_mark_eV": -3.1, "upper_mark_eV": -0.4}, "H 1s": {"electrons_per_atom": 1.1, "centre_eV": -2.22, "lower_mark_eV": -3.7, "upper_mark_eV": -0.6}, "Br 4p": {"electrons_per_atom": 5.3, "centre_eV": -4.1, "lower_mark_eV": -4.7, "upper_mark_eV": -2.9}}, "shares_within_0.3_eV_of_the_valence_band_top_percent": {"P 3p": 51, "H 1s": 17, "Ac 5f": 14, "Ac 6d": 13, "Br 4p": 1, "the rest": 4}, "shares_within_0.3_eV_of_the_conduction_band_bottom_percent": {"Ac 6d": 71, "Ac 5f": 12, "H 1s": 3, "P 3p": 1, "Br 4p": 1, "the rest": 12}, "shares_of_the_highest_filled_state_percent": {"P 3p": 52, "Ac 5f": 26, "H 1s": 20, "the rest": 2}, "shares_of_the_lowest_empty_state_percent": {"Ac 6d": 74, "Ac 5f": 12, "H 1s": 1, "the rest": 13}}, "structure": {"cell": {"a": 4.297, "c": 8.459}, "sites": [["Ac", "2d", "1/3", "2/3", 0.2192], ["P", "1a", 0, 0, 0], ["H", "2d", "1/3", "2/3", 0.7427], ["Br", "1b", 0, 0, 0.5]], "relaxed_in": "r²SCAN", "starting_structure": "a calculated one from the Alexandria database"}, "ground_state": {"method": "r²SCAN", "program": "our DFT code", "energy_above_hull_meV_per_atom": 0, "magnetic_order": "none"}, "notes_on_the_results": {"notes": ["Part of Ac 6d lies far down, among the s bands, which pull its lower mark down to −9.6 eV, and can pull its centre too, which comes out at −2.60 eV, so neither is given as a value."]}, "run_times": {"this_property": ["Our DFT code, r²SCAN single point with density of states (6 atoms, 147 k-points, 1,575-point k-mesh for the density of states): 42 s on 4 vCPUs (Intel Xeon)."]}}